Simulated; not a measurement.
{"formula": "CdSiSb2", "space_group": "I-42d", "property": "effective masses", "method": {"name": "r²SCAN+rVV10 without spin–orbit coupling or phonons, as the bare bands' conductivity masses, averaged over each edge's carriers at 300 K", "program": "The DFT code and BoltzTraP2 26.3.1", "known_error": "In our tests against HSE06 with spin–orbit coupling, r²SCAN's mean masses were 8% off for the electrons of 12 semiconductors and 13% off for the holes of nine, which were mostly too light."}, "notes": ["A carrier's mass is the harmonic mean over directions.", "The distance to the next band is the least at one k-point, among the states within 0.1 eV of the edge.", "Spin–orbit coupling on its heavy atoms can change the masses markedly.", "The remaining notes are on the crystal's structure and ground state.", "Without spin–orbit coupling, a narrow gap in r²SCAN+rVV10 of a compound of Sb, Te, Hg or Tl can be too wide as well as too narrow.", "With spin–orbit coupling a gap in r²SCAN+rVV10 is usually too narrow, so it needn't be nearer the real one than the gap without."], "values": {"electron_mass_mₑ": 0.062, "electron_masses_by_direction_mₑ": {"in the ab plane": 0.068, "along c": 0.054}, "electron_density_of_states_mass_mₑ": 0.057, "effective_density_of_conduction_states_at_300_K_per_cm3": 3.4e+17, "conduction_bottom_at": "Γ", "distance_to_the_next_conduction_band_eV": 0.38, "hole_mass_mₑ": 0.22, "hole_masses_by_direction_mₑ": {"in the ab plane": 0.32, "along c": 0.14}, "hole_density_of_states_mass_mₑ": 0.24, "effective_density_of_valence_states_at_300_K_per_cm3": 3e+18, "valence_top_at": "Γ", "distance_to_the_next_valence_band_eV": 0.15}, "structure": {"cell": {"a": 6.318, "c": 11.984}, "sites": [["Cd", "4a", 0, 0, 0], ["Si", "4b", 0, 0, 0.5], ["Sb", "8d", 0.2788, 0.25, 0.125]], "relaxed_in": "r²SCAN+rVV10", "starting_structure": "a calculated one from the Alexandria database"}, "ground_state": {"method": "r²SCAN+rVV10", "program": "dft", "energy_above_hull_meV_per_atom": 79, "magnetic_order": "none"}, "run_times": {"this_property": ["r²SCAN+rVV10 single point with band energies (8 atoms, 5×5×5 k-mesh, bands at 30 k-points): 13 s on 4 vCPUs (AMD EPYC).", "r²SCAN+rVV10 single point with band energies, 5 runs (8 atoms, 5×5×5 k-mesh): from 11 s (bands at 320 k-points) to 15 s (bands at 253 k-points) on 16 vCPUs (AMD EPYC), summing to 64 s.", "BoltzTraP2, band interpolation and Boltzmann transport (8 atoms, 5 bands, 632 irreducible k-points): 17 s on 4 vCPUs (AMD EPYC).", "Together these used 19 vCPU-minutes."]}}